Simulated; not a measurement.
{"formula": "Sr3In(BO3)3", "space_group": "R-3", "property": "Seebeck coefficient against doping and temperature", "of": {"carriers": "holes"}, "method": {"name": "Boltzmann equation at a constant relaxation time, on HSE06's bands with spin–orbit coupling, as our own script fitted them to its levels and r²SCAN's", "program": "The DFT code and BoltzTraP2 26.3.1", "known_error": "In our only tests with gaps over 1 eV in r²SCAN, on three oxides and TiCoSb, whose gaps reach 2.2 eV, it fell short of all 14 measured coefficients, typically by a third."}, "notes": ["BoltzTraP2 interpolated the bands from 90 k-points that symmetry leaves distinct, and misses further points near the edges by about 2 meV.", "Each mass is that of one parabolic band with as many holes and the same conductivity or Seebeck coefficient.", "The values without an axis are for grains of all orientations side by side.", "While one sign of carrier conducts, the coefficient depends on how the relaxation time changes with energy, and not on its length. The second set of values has scattering in proportion to the density of states, which in doped crystals missed measurements by more, nearly always falling short, and sometimes had the wrong sign.", "Doping only moves the Fermi level in the static crystal's bands, which is crude at 10²¹ per cm³. Phonon drag and polarons are left out, and whether the crystal can be so doped or so heated isn't calculated.", "The remaining notes are on the crystal's structure and ground state.", "The gap in r²SCAN is typically 20 to 30% too narrow, by our tests."], "caution": "Some of these results are doubtful; see the notes after them.", "values": {"net_doping_per_cm3": [1e+18, 1e+19, 1e+20, 1e+21], "seebeck_coefficient_microvolt_per_K": {"300 K": [820, 621, 423, 220], "600 K": [846, 647, 449, 247], "900 K": [860, 662, 463, 262]}, "seebeck_coefficient_with_scattering_by_density_of_states_microvolt_per_K": {"300 K": [839, 641, 442, 240], "600 K": [857, 658, 460, 258], "900 K": [867, 669, 470, 269]}, "seebeck_coefficient_by_axis_microvolt_per_K": {"a": {"300 K": [823, 624, 426, 223], "600 K": [844, 646, 447, 246], "900 K": [858, 659, 460, 259]}, "c": {"300 K": [814, 616, 417, 215], "600 K": [848, 650, 451, 251], "900 K": [866, 667, 469, 268]}}, "conductivity_over_relaxation_time_1e18_per_ohm_m_s": {"300 K": [0.002, 0.02, 0.2, 1.9], "600 K": [0.0015, 0.015, 0.15, 1.5], "900 K": [0.0012, 0.012, 0.12, 1.1]}, "conductivity_over_relaxation_time_by_axis_1e18_per_ohm_m_s": {"a": {"300 K": [0.0019, 0.019, 0.19, 1.9], "600 K": [0.0015, 0.015, 0.15, 1.5], "900 K": [0.0012, 0.012, 0.12, 1.1]}, "c": {"300 K": [0.002, 0.02, 0.2, 1.9], "600 K": [0.0015, 0.015, 0.15, 1.5], "900 K": [0.0012, 0.012, 0.12, 1.2]}}, "fermi_level_below_the_valence_band_top_eV": {"300 K": [-0.21, -0.15, -0.09, -0.02], "600 K": [-0.44, -0.32, -0.2, -0.08], "900 K": [-0.69, -0.51, -0.33, -0.14]}, "conductivity_mass_in_electron_masses": {"300 K": [14, 14, 14, 15], "600 K": [19, 19, 19, 19], "900 K": [24, 24, 24, 25]}, "seebeck_mass_in_electron_masses": {"300 K": [13, 13, 12, 11], "600 K": [7.6, 7.6, 7.6, 7.2], "900 K": [5.7, 5.7, 5.7, 5.4]}, "highest_power_factor_over_relaxation_time_1e10_W_per_m_K2_s": {"300 K": 9.2, "600 K": 8.9, "900 K": 7.9}, "doping_at_that_power_factor_per_cm3": {"300 K": 1e+21, "600 K": 1e+21, "900 K": 1e+21}, "seebeck_coefficient_at_that_power_factor_microvolt_per_K": {"300 K": 220, "600 K": 247, "900 K": 262}, "gap_of_these_bands_eV": 5.63}, "structure": {"cell": {"a": 12.188, "c": 9.195}, "sites": [["Sr", "18f", 0.0398, 0.4696, 0.3071], ["In", "3a", 0, 0, 0], ["In", "3b", 0, 0, 0.5], ["B", "18f", 0.0566, 0.1944, 0.2348], ["O", "18f", 0.0055, 0.2634, 0.1825], ["O", "18f", 0.0327, 0.8768, 0.1457], ["O", "18f", 0.0518, 0.1711, 0.383]], "relaxed_in": "r²SCAN", "starting_structure": "a calculated one from the Materials Cloud three-dimensional crystals database, as copied in the data set Massive Atomic Diversity"}, "ground_state": {"method": "r²SCAN", "program": "dft", "energy_above_hull_meV_per_atom": 0, "magnetic_order": "none"}, "notes_on_the_results": {"notes": ["The holes are so heavy that they may hop rather than move in bands, which the calculation assumes.", "The bands are r²SCAN's, corrected by a fit to HSE06's own levels at 36 k-points. Near the edges the fit misses a point that is left out of it by about 2 meV, on average.", "The bands have a gap of 5.63 eV, against a gap of 4.52 eV in r²SCAN with spin–orbit coupling.", "Within 0.3 eV of their top, the valence bands have maxima at the zone-boundary point k = (0.5, 0, 0.5) (one valley), at the zone-boundary point k = (0, 1, 0.5) (one valley, 0.02 eV lower), at the zone-boundary point k = (0, 1, 0.5) (one valley, shared by 2 bands, 0.12 eV lower) and at a point near k = (0, 0, 0.55) (2 valleys, 0.27 eV lower). Here k is in the reciprocal axes of the conventional cell. Valleys with a barrier of under 15 meV between them count as one.", "The highest power factor is sought among the dopings of 10¹⁷ to 10²¹ per cm³ that give the coefficient the carriers' own sign, and leave the Fermi level within 0.5 eV of the gap. At 300, 600 and 900 K it is still rising at one of those limits."]}, "run_times": {"this_property": ["r²SCAN+SOC single point with band energies, 5 runs (32 atoms, 3×3×3 k-mesh): from 15 s (bands at 6 k-points) to 73 s (bands at 67 k-points) on 16 vCPUs (AMD EPYC), summing to 2.9 min.", "Gaussian-process model of a hybrid's correction to the bands, 3 runs: 2 s each on 4 vCPUs (AMD EPYC), summing to 6 s.", "HSE06+SOC single point with band energies, 5 runs (32 atoms, 3×3×3 k-mesh, bands at 6 k-points, light settings): 3.9 to 5.0 min each on 16 vCPUs (AMD EPYC), summing to 22 min.", "BoltzTraP2, band interpolation and Boltzmann transport (32 atoms, 17 bands, 90 irreducible k-points): 7 s on 4 vCPUs (AMD EPYC).", "BoltzTraP2, band interpolation and search for valleys (32 atoms, 17 bands, 90 irreducible k-points): 3 s on 4 vCPUs (AMD EPYC).", "Together these used 6.7 vCPU-hours."]}}